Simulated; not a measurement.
{"material": "amorphous SiO₂/largely crystalline HfO₂ with an oxide layer of 50% Sc and 50% Zr", "family": "dipole layers between amorphous silica and largely crystalline hafnia", "design": {"dopant": "Sc", "codopant": "Zr", "share": 50}, "added_cations_1e14_per_cm2": {"Sc": 3.63, "Zr": 3.63}, "method": "Learned potentials made this structure. NEP89 quenched the two films, and PET-MAD relaxed them, and then, with every mass set to 25 u, melted the middle of the stack at 5000 K, held it at 3200 K for 4.5 ps, cooled it to 1400 K in 9 ps and then to 100 K, and relaxed it. r²SCAN at 500 eV (PAW, Γ point, dipole correction) then relaxed it for up to 12 steps, towards 0.12 eV/Å. Atoms tagged 0 stayed where the potentials put them, and those tagged 2 moved as one body. The undoped stacks' and crystalline oxides' values were calculated beforehand in the DFT code, with the same PAW files. A threshold shift is the vacuum step of a blank, which is the same stack with a layer of HfO₂, less this stack's.", "check_against_measurements": "This method missed its check: for six elements, differences between mean shifts were 0.32 V off, where 0.25 was allowed and predicting no change gives 0.44. That supports a large change's direction, and not its size. The other quantities are unchecked. Measured with Sc alone, in other stacks: −0.05 V for a whole film of its oxide, with fixed charge taken out (Adachi et al., ECS Transactions 11(4), 157, 2007). No measured shift was compared for Zr.", "limits": "There is no silicon channel, gate metal or fixed charge, and the layer was put at the interface by hand. The potentials have no explicit long-range electrostatics. PET-MAD's energies favour large dipoles more than r²SCAN's do, so it probably exaggerates differences between layers. The slab's free faces can set its gap. The melt's height is fixed by an assumed volume for each oxide, which the added thickness mostly repeats.", "note": "This is one small glass. Its step scatters from glass to glass by 0.6 to 1.2 V, depending on the layer, so only the mean of many is a prediction. A state's shares are as the DFT code divides it among the atoms, and another division would give other shares.", "zero_of_the_shifts": "The blank only adds HfO₂ to HfO₂, which should shift nothing, yet its vacuum step lies 0.26 ± 0.05 V from that of the stack with no layer, for an unknown cause. So the zero of these shifts is unsure by about that much, and those from the blank were mostly more negative than the measured ones. This layer's mean shift is negative from the blank and positive from the stack with no layer, so the calculation doesn't show which way it moves a threshold.", "threshold_shift_of_all_cells_V": {"mean": -0.01, "standard_error": 0.059, "cells": 127, "mean_from_the_stack_with_no_layer": 0.251}, "r2SCAN": {"vacuum_step_hafnia_less_silica_eV": 0.871, "slab_gap_eV": 2.898, "highest_filled_state_shares": {"O": 0.96, "Si": 0.0, "Hf": 0.04, "Sc": 0.0, "Zr": 0.0}, "lowest_empty_state_shares": {"O": 0.46, "Si": 0.12, "Hf": 0.0, "Sc": 0.27, "Zr": 0.14}, "threshold_shift_V": -2.016, "largest_force_left_eV_per_angstrom": 0.095, "dopants": {"Sc": {"effective_coordination_number": 4.39, "oxygen_bond_angstrom": 2.049, "share_of_its_oxygens_on_Si": 0.65, "share_of_its_oxygens_on_Hf": 0.41}, "Zr": {"effective_coordination_number": 4.74, "oxygen_bond_angstrom": 2.042, "share_of_its_oxygens_on_Si": 0.43, "share_of_its_oxygens_on_Hf": 0.62}}, "Si_O_Si_bridges": 38, "oxygens_on_one_Si": 19, "O_O_bonds": 0}, "structure_from_the_learned_potentials": {"cell_angstrom": [10.5, 10.5, 29.0], "elements": "O O O O O O O O O Si O O Si Si O Si Si Si O O O O O O O Si O O O O O Si O O O O O O O O O O Si Si Si O Si O O O Si O O O Si Si O O Si Si Si O Si O Si Si O O Si O Si Si O Hf O O Hf Hf Hf O O Hf Hf O O O O Hf O O O O Hf Hf Hf Hf Hf O O O O Hf Hf O O O Hf O Hf O O O Hf Hf O O Hf O O Hf O Hf O O O Hf Hf O O O O O O Hf O O O O O O O O O O O Sc Zr Sc Zr O O Zr Zr O O O O Sc Sc O O O O O O O", "tags": "0110111011010100010100100010011100100001110011011111110100010000010011112111221212211112112211111122211222221222112122222212122111112212221211111111111111111111111111", "positions_angstrom": [[2.528, 2.356, 7.837], [2.701, 8.332, 10.787], [9.656, 0.743, 10.448], [9.384, 2.866, 5.564], [8.488, 2.261, 12.426], [0.492, 4.111, 11.844], [9.664, 9.708, 14.255], [5.701, 1.542, 8.222], [5.186, 1.992, 10.812], [2.76, 7.006, 9.798], [9.777, 0.232, 5.833], [0.064, 6.614, 12.03], [1.121, 2.605, 8.611], [5.422, 8.495, 15.371], [4.651, 5.591, 5.294], [5.046, 5.304, 8.448], [5.757, 1.38, 6.609], [10.288, 9.991, 9.652], [10.267, 6.33, 7.649], [7.883, 10.275, 12.064], [6.161, 8.542, 7.951], [0.676, 4.146, 8.454], [2.362, 5.843, 10.759], [8.3, 8.687, 6.282], [2.06, 7.514, 8.435], [2.782, 2.344, 6.218], [3.162, 0.443, 11.111], [6.246, 7.569, 5.508], [6.214, 5.723, 7.416], [10.167, 8.738, 10.626], [1.4, 10.171, 9.306], [9.91, 5.237, 11.487], [2.756, 3.814, 5.53], [6.211, 10.37, 6.135], [7.511, 1.972, 10.038], [10.495, 1.789, 7.769], [9.468, 9.701, 8.288], [2.093, 6.323, 6.125], [4.251, 1.66, 5.996], [4.05, 9.491, 9.05], [5.676, 9.121, 13.864], [5.933, 8.339, 10.672], [6.706, 8.83, 6.454], [8.045, 3.649, 6.15], [2.785, 9.824, 10.053], [4.131, 1.559, 13.254], [3.29, 5.213, 6.113], [1.158, 8.438, 13.574], [1.134, 2.226, 10.141], [4.464, 6.778, 9.224], [3.893, 1.783, 11.7], [5.654, 4.06, 9.303], [6.613, 9.312, 16.142], [7.267, 5.12, 14.435], [1.117, 7.121, 7.163], [8.32, 1.166, 11.262], [1.428, 1.684, 5.569], [7.371, 4.934, 5.322], [9.78, 4.975, 8.416], [1.387, 2.801, 11.62], [6.162, 5.963, 5.811], [6.855, 2.518, 6.174], [9.676, 9.382, 6.717], [8.59, 4.231, 7.59], [10.389, 1.69, 6.137], [5.26, 8.425, 9.251], [3.717, 4.89, 7.643], [0.492, 8.458, 6.472], [8.449, 6.051, 13.813], [9.359, 5.251, 9.961], [6.043, 2.433, 9.544], [0.619, 9.283, 14.914], [3.444, 9.09, 23.706], [3.265, 10.343, 17.042], [2.214, 1.564, 17.414], [5.703, 8.109, 19.099], [1.695, 2.689, 23.276], [1.696, 7.938, 23.273], [1.53, 5.334, 19.148], [6.947, 6.649, 23.642], [2.33, 3.375, 19.037], [3.444, 5.274, 22.175], [5.195, 7.937, 23.274], [7.167, 1.225, 14.677], [7.724, 0.808, 17.659], [4.402, 4.39, 15.711], [6.982, 5.354, 20.066], [10.449, 0.024, 22.175], [3.438, 5.572, 20.026], [10.284, 5.163, 20.103], [10.443, 3.84, 23.699], [5.194, 9.404, 21.886], [1.571, 1.467, 19.396], [5.325, 1.525, 19.587], [5.292, 6.267, 19.548], [3.236, 3.325, 17.152], [6.175, 1.474, 16.483], [4.159, 1.338, 15.829], [10.446, 6.65, 23.642], [3.447, 1.4, 23.648], [1.696, 4.153, 21.884], [6.294, 5.137, 16.326], [0.46, 4.805, 15.764], [8.698, 9.408, 21.882], [1.698, 1.427, 21.694], [8.699, 6.679, 21.688], [8.695, 2.687, 23.269], [10.446, 9.092, 23.7], [8.702, 1.258, 19.485], [6.942, 3.838, 23.695], [5.192, 1.425, 21.688], [6.946, 1.398, 23.639], [8.683, 4.454, 19.051], [0.282, 8.819, 18.378], [5.195, 6.676, 21.69], [7.715, 5.432, 17.602], [5.194, 2.688, 23.269], [8.695, 4.157, 21.881], [8.701, 1.428, 21.686], [10.445, 5.273, 22.174], [1.698, 6.675, 21.69], [6.946, 0.022, 22.173], [10.461, 0.065, 19.902], [3.445, 3.841, 23.702], [7.947, 7.505, 13.204], [6.944, 5.274, 22.174], [3.445, 0.023, 22.179], [1.925, 3.257, 15.436], [3.499, 0.881, 19.996], [3.93, 8.636, 16.015], [7.458, 2.813, 19.487], [5.067, 2.746, 17.985], [1.698, 9.402, 21.882], [8.697, 7.94, 23.27], [5.111, 0.154, 17.954], [3.445, 6.648, 23.646], [10.446, 1.399, 23.646], [5.193, 4.155, 21.879], [4.873, 5.915, 17.627], [6.946, 9.09, 23.699], [6.854, 0.16, 20.011], [2.982, 3.137, 11.572], [10.151, 2.53, 19.126], [1.968, 9.925, 18.463], [1.212, 1.775, 12.848], [5.828, 7.662, 12.519], [6.956, 9.322, 18.284], [9.787, 8.483, 12.456], [2.487, 1.672, 14.416], [4.092, 6.913, 12.846], [1.188, 7.231, 18.791], [8.067, 3.092, 14.2], [2.144, 6.746, 12.775], [1.991, 5.911, 14.549], [8.789, 8.783, 18.561], [6.957, 3.231, 16.058], [0.419, 8.629, 16.364], [3.566, 6.179, 15.93], [7.626, 9.982, 14.035], [10.312, 4.785, 17.604], [5.627, 6.901, 15.288], [2.262, 5.209, 17.13], [8.652, 5.035, 12.505], [9.758, 3.375, 14.98], [1.792, 10.422, 15.202], [9.704, 6.163, 14.786]]}, "structure_after_r2SCAN": {"cell_angstrom": [10.5, 10.5, 29.0], "elements": "O O O O O O O O O Si O O Si Si O Si Si Si O O O O O O O Si O O O O O Si O O O O O O O O O O Si Si Si O Si O O O Si O O O Si Si O O Si Si Si O Si O Si Si O O Si O Si Si O Hf O O Hf Hf Hf O O Hf Hf O O O O Hf O O O O Hf Hf Hf Hf Hf O O O O Hf Hf O O O Hf O Hf O O O Hf Hf O O Hf O O Hf O Hf O O O Hf Hf O O O O O O Hf O O O O O O O O O O O Sc Zr Sc Zr O O Zr Zr O O O O Sc Sc O O O O O O O", "tags": "0110111011010100010100100010011100100001110011011111110100010000010011112111221212211112112211111122211222221222112122222212122111112212221211111111111111111111111111", "positions_angstrom": [[2.528, 2.356, 7.837], [2.696, 8.375, 10.756], [9.665, 0.775, 10.402], [9.384, 2.866, 5.564], [8.486, 2.297, 12.382], [0.48, 4.178, 11.798], [9.548, 9.791, 14.212], [5.701, 1.542, 8.222], [5.198, 2.011, 10.83], [2.749, 7.028, 9.807], [9.777, 0.232, 5.833], [-0.04, 6.677, 11.999], [1.121, 2.605, 8.611], [5.287, 8.643, 15.302], [4.651, 5.591, 5.294], [5.046, 5.304, 8.448], [5.757, 1.38, 6.609], [10.316, 10.021, 9.633], [10.267, 6.33, 7.649], [7.903, 10.289, 11.995], [6.161, 8.542, 7.951], [0.676, 4.146, 8.454], [2.313, 5.878, 10.753], [8.3, 8.687, 6.282], [2.06, 7.514, 8.435], [2.782, 2.344, 6.218], [3.163, 0.483, 11.055], [6.246, 7.569, 5.508], [6.214, 5.723, 7.416], [10.236, 8.777, 10.609], [1.419, 10.21, 9.242], [9.864, 5.278, 11.472], [2.756, 3.814, 5.53], [6.211, 10.37, 6.135], [7.519, 1.988, 10.003], [10.495, 1.789, 7.769], [9.468, 9.701, 8.288], [2.093, 6.323, 6.125], [4.251, 1.66, 5.996], [4.066, 9.496, 9.027], [5.566, 9.234, 13.778], [5.912, 8.31, 10.694], [6.706, 8.83, 6.454], [8.045, 3.649, 6.15], [2.794, 9.853, 10.012], [4.045, 1.628, 13.233], [3.29, 5.213, 6.113], [1.037, 8.53, 13.536], [1.112, 2.242, 10.134], [4.46, 6.777, 9.213], [3.864, 1.825, 11.677], [5.653, 4.059, 9.292], [6.444, 9.487, 16.084], [7.143, 5.226, 14.33], [1.117, 7.121, 7.163], [8.335, 1.195, 11.233], [1.428, 1.684, 5.569], [7.371, 4.934, 5.322], [9.78, 4.975, 8.416], [1.379, 2.868, 11.591], [6.162, 5.963, 5.811], [6.855, 2.518, 6.174], [9.676, 9.382, 6.717], [8.59, 4.231, 7.59], [10.389, 1.69, 6.137], [5.27, 8.428, 9.268], [3.717, 4.89, 7.643], [0.492, 8.458, 6.472], [8.366, 6.124, 13.754], [9.317, 5.258, 9.939], [6.042, 2.434, 9.55], [0.498, 9.372, 14.877], [3.217, 9.277, 23.626], [3.124, 10.458, 17.05], [2.102, 1.694, 17.344], [5.452, 8.289, 19.027], [1.468, 2.876, 23.195], [1.468, 8.126, 23.193], [1.297, 5.486, 19.083], [6.72, 6.836, 23.562], [2.085, 3.522, 18.945], [3.217, 5.462, 22.095], [4.968, 8.125, 23.194], [7.086, 1.308, 14.61], [7.54, 0.962, 17.602], [4.24, 4.551, 15.644], [6.757, 5.528, 19.961], [10.221, 0.212, 22.094], [3.232, 5.709, 19.925], [10.05, 5.365, 20.028], [10.216, 4.027, 23.619], [4.966, 9.592, 21.806], [1.39, 1.622, 19.337], [5.166, 1.728, 19.521], [5.061, 6.44, 19.483], [3.076, 3.493, 17.106], [6.028, 1.578, 16.392], [4.027, 1.399, 15.761], [10.219, 6.838, 23.562], [3.219, 1.587, 23.568], [1.468, 4.341, 21.804], [6.146, 5.252, 16.22], [0.338, 4.924, 15.737], [8.47, 9.596, 21.802], [1.47, 1.614, 21.614], [8.471, 6.867, 21.608], [8.468, 2.874, 23.188], [10.219, 9.279, 23.619], [8.487, 1.422, 19.435], [6.715, 4.025, 23.615], [4.964, 1.613, 21.608], [6.719, 1.586, 23.559], [8.468, 4.573, 19.04], [0.087, 8.965, 18.323], [4.968, 6.864, 21.61], [7.592, 5.423, 17.478], [4.966, 2.875, 23.189], [8.467, 4.344, 21.8], [8.473, 1.616, 21.606], [10.217, 5.461, 22.093], [1.47, 6.863, 21.61], [6.718, 0.209, 22.093], [10.244, 0.25, 19.804], [3.218, 4.028, 23.621], [7.869, 7.565, 13.123], [6.717, 5.461, 22.093], [3.218, 0.21, 22.099], [1.792, 3.378, 15.386], [3.297, 1.079, 19.895], [3.798, 8.756, 15.946], [7.164, 2.935, 19.472], [4.896, 2.906, 17.881], [1.471, 9.59, 21.802], [8.469, 8.128, 23.19], [4.952, 0.321, 17.912], [3.218, 6.836, 23.565], [10.218, 1.586, 23.565], [4.965, 4.342, 21.799], [4.779, 6.111, 17.521], [6.718, 9.277, 23.619], [6.647, 0.306, 19.942], [2.975, 3.184, 11.479], [9.866, 2.747, 19.07], [1.766, 10.07, 18.407], [1.189, 1.854, 12.81], [5.73, 7.656, 12.59], [6.752, 9.474, 18.256], [9.667, 8.585, 12.414], [2.402, 1.759, 14.431], [3.96, 6.989, 12.846], [1.014, 7.404, 18.74], [7.958, 3.182, 14.132], [2.015, 6.837, 12.758], [1.853, 6.016, 14.505], [8.583, 8.909, 18.47], [6.732, 3.334, 15.884], [0.286, 8.708, 16.316], [3.431, 6.352, 15.894], [7.521, 10.074, 13.991], [10.212, 4.935, 17.568], [5.553, 7.057, 15.158], [2.132, 5.389, 17.074], [8.601, 5.06, 12.478], [9.6, 3.498, 14.979], [1.648, 10.517, 15.164], [9.594, 6.273, 14.743]]}, "run_times": ["melt and quench of 2 cells with the learned potential PET-MAD, 64 runs (166 atoms): 2,042 to 5,586 s each on 4 vCPUs (AMD EPYC, Intel Xeon).", "r²SCAN relaxation, 128 runs (166 atoms): 121 to 901 s each on 16 vCPUs (AMD EPYC, Intel Xeon).", "HSE06 single point, 4 runs (166 atoms): 577 to 1,641 s each on 16 vCPUs (AMD EPYC, Intel Xeon)."]}